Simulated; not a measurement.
{"material": "amorphous SiO₂/largely crystalline HfO₂ with an oxide layer of 50% Sn and 50% Zr", "family": "dipole layers between amorphous silica and largely crystalline hafnia", "design": {"dopant": "Zr", "codopant": "Sn", "share": 50}, "added_cations_1e14_per_cm2": {"Sn": 3.63, "Zr": 3.63}, "method": "Learned potentials made this structure. NEP89 quenched the two films, and PET-MAD relaxed them, and then, with every mass set to 25 u, melted the middle of the stack at 5000 K, held it at 3200 K for 4.5 ps, cooled it to 1400 K in 9 ps and then to 100 K, and relaxed it. r²SCAN at 500 eV (PAW, Γ point, dipole correction) then relaxed it for up to 12 steps, towards 0.12 eV/Å. Atoms tagged 0 stayed where the potentials put them, and those tagged 2 moved as one body. The undoped stacks' and crystalline oxides' values were calculated beforehand in the DFT code, with the same PAW files. A threshold shift is the vacuum step of a blank, which is the same stack with a layer of HfO₂, less this stack's.", "check_against_measurements": "This method missed its check: for six elements, differences between mean shifts were 0.32 V off, where 0.25 was allowed and predicting no change gives 0.44. That supports a large change's direction, and not its size. The other quantities are unchecked. No measured shift was compared for Sn. No measured shift was compared for Zr.", "limits": "There is no silicon channel, gate metal or fixed charge, and the layer was put at the interface by hand. The potentials have no explicit long-range electrostatics. PET-MAD's energies favour large dipoles more than r²SCAN's do, so it probably exaggerates differences between layers. The slab's free faces can set its gap. The melt's height is fixed by an assumed volume for each oxide, which the added thickness mostly repeats.", "note": "This is one small glass. Its step scatters from glass to glass by 0.6 to 1.2 V, depending on the layer, so only the mean of many is a prediction. A state's shares are as the DFT code divides it among the atoms, and another division would give other shares.", "zero_of_the_shifts": "The blank only adds HfO₂ to HfO₂, which should shift nothing, yet its vacuum step lies 0.26 ± 0.05 V from that of the stack with no layer, for an unknown cause. So the zero of these shifts is unsure by about that much, and those from the blank were mostly more negative than the measured ones. This layer's mean shift is negative from the blank and positive from the stack with no layer, so the calculation doesn't show which way it moves a threshold.", "threshold_shift_of_all_cells_V": {"mean": -0.092, "standard_error": 0.066, "cells": 121, "mean_from_the_stack_with_no_layer": 0.193}, "left_out_of_the_mean_because": "the gap was under 0.2 eV", "r2SCAN": {"vacuum_step_hafnia_less_silica_eV": -1.919, "slab_gap_eV": 0.033, "highest_filled_state_shares": {"O": 0.58, "Si": 0.02, "Hf": 0.01, "Sn": 0.39, "Zr": 0.01}, "lowest_empty_state_shares": {"O": 0.91, "Si": 0.0, "Hf": 0.05, "Sn": 0.03, "Zr": 0.0}, "threshold_shift_V": 0.244, "largest_force_left_eV_per_angstrom": 0.66, "dopants": {"Sn": {"effective_coordination_number": 4.59, "oxygen_bond_angstrom": 2.067, "share_of_its_oxygens_on_Si": 0.29, "share_of_its_oxygens_on_Hf": 0.5}, "Zr": {"effective_coordination_number": 4.94, "oxygen_bond_angstrom": 2.044, "share_of_its_oxygens_on_Si": 0.44, "share_of_its_oxygens_on_Hf": 0.31}}, "Si_O_Si_bridges": 41, "oxygens_on_one_Si": 14, "O_O_bonds": 0}, "structure_from_the_learned_potentials": {"cell_angstrom": [10.5, 10.5, 29.0], "elements": "O O O Si O O O Si Si Si O O O O Si O O O O O O O O O O Si Si O O O Si Si O Si O O Si O O O Si Si Si O Si O O Si O O O O O O O O Si O Si O O Si Si O Si O Si Si O Si O O O Hf O O Hf O O Hf O O O Hf O O Hf Hf Hf O O Hf Hf O O O Hf Hf O O O O O O O Hf O Hf Hf Hf O O O O O O O Hf O O Hf O O Hf O Hf O O O Hf Hf O Hf O O O O O O O O Hf Hf O Sn Zr O O O O O O O Zr Sn Sn O O Zr O O O O O Zr O O Sn", "tags": "100111011010110110000010100110101110001000001010011100100010110000110111221221111112122221112211212222122111121212221111221121111111212112222121111111111111111111111111", "positions_angstrom": [[8.608, 6.027, 11.832], [8.244, 7.063, 5.051], [1.873, 1.411, 6.87], [6.143, 3.086, 12.331], [10.49, 7.268, 14.076], [2.449, 6.259, 9.999], [1.326, 9.439, 7.139], [7.261, 5.712, 10.993], [9.594, 2.602, 9.461], [7.905, 9.722, 8.347], [6.305, 1.642, 11.515], [9.821, 8.393, 6.329], [6.691, 4.243, 11.333], [1.725, 5.09, 14.873], [4.308, 3.884, 6.26], [0.328, 0.271, 12.816], [4.077, 4.267, 10.48], [9.495, 9.501, 8.676], [7.973, 9.884, 5.136], [5.726, 4.216, 5.536], [7.394, 2.097, 5.404], [3.8, 10.243, 7.365], [8.588, 0.492, 11.737], [7.485, 3.846, 7.453], [7.451, 5.811, 9.351], [7.238, 3.66, 5.84], [0.405, 1.994, 6.62], [10.417, 2.101, 10.763], [9.315, 4.823, 15.003], [1.698, 5.361, 7.606], [5.06, 7.644, 12.241], [2.68, 9.256, 7.987], [2.043, 3.676, 9.533], [2.838, 9.344, 11.208], [8.096, 2.013, 9.659], [7.784, 0.582, 7.466], [1.443, 4.853, 6.076], [3.001, 4.612, 5.565], [6.918, 3.262, 13.729], [8.394, 4.509, 5.061], [8.338, 4.94, 8.311], [3.43, 1.327, 7.26], [1.965, 6.646, 8.545], [0.536, 7.417, 8.602], [6.482, 8.664, 14.833], [4.382, 4.26, 7.863], [9.423, 4.203, 9.284], [0.031, 8.687, 7.732], [7.431, 8.528, 7.308], [2.415, 9.541, 9.606], [4.275, 8.574, 11.182], [3.779, 9.658, 19.656], [0.649, 3.451, 5.983], [0.347, 5.81, 5.272], [7.124, 10.074, 9.736], [4.195, 2.248, 6.172], [9.213, 5.822, 5.588], [9.158, 5.789, 7.214], [6.821, 0.846, 16.51], [9.852, 1.128, 5.74], [4.05, 6.584, 12.929], [9.888, 1.401, 12.173], [8.248, 0.815, 5.912], [3.086, 7.684, 7.927], [8.273, 8.459, 5.893], [10.147, 2.132, 8.015], [2.49, 4.786, 10.687], [3.653, 3.467, 9.116], [3.798, 1.894, 8.732], [7.468, 0.916, 10.663], [1.829, 8.402, 12.174], [6.219, 6.887, 11.414], [9.353, 0.966, 21.673], [5.429, 9.803, 22.374], [9.37, 5.825, 19.401], [4.156, 2.66, 23.571], [5.628, 6.124, 22.061], [6.232, 9.265, 20.512], [9.699, 7.733, 21.299], [2.725, 4.029, 19.807], [1.729, 5.048, 12.054], [4.065, 4.787, 18.386], [3.434, 2.7, 15.287], [3.049, 7.686, 23.318], [4.303, 9.76, 16.956], [1.261, 4.336, 21.878], [5.522, 2.59, 22.031], [7.983, 0.924, 23.209], [0.591, 6.333, 21.861], [6.987, 2.44, 19.474], [8.889, 9.591, 20.022], [8.349, 0.927, 19.377], [2.809, 4.339, 23.181], [3.61, 9.641, 23.766], [9.15, 3.772, 21.427], [7.366, 6.757, 21.012], [0.19, 2.535, 22.138], [3.383, 1.026, 16.546], [6.228, 8.072, 22.863], [7.077, 5.911, 23.558], [4.015, 4.244, 21.535], [6.543, 4.309, 21.654], [4.423, 2.654, 19.996], [8.943, 9.445, 23.171], [1.354, 8.281, 22.408], [0.751, 2.278, 18.136], [3.033, 0.256, 11.958], [5.486, 9.215, 18.751], [8.246, 4.25, 19.683], [8.204, 7.545, 22.733], [6.845, 7.631, 18.352], [9.352, 2.594, 23.691], [5.407, 1.552, 16.95], [1.678, 2.669, 23.743], [1.779, 6.095, 23.622], [1.333, 0.678, 22.203], [1.95, 8.066, 17.706], [8.496, 7.622, 19.435], [2.52, 8.049, 14.754], [1.622, 2.695, 13.075], [10.44, 9.774, 21.61], [4.082, 7.714, 21.66], [0.931, 9.184, 19.794], [5.372, 3.118, 18.38], [6.366, 10.481, 23.949], [3.518, 7.97, 16.428], [9.868, 0.605, 18.127], [1.316, 2.514, 20.112], [5.728, 4.16, 16.467], [2.684, 8.074, 19.677], [2.798, 4.262, 16.541], [9.374, 2.825, 18.868], [8.115, 4.237, 23.056], [2.727, 0.26, 14.75], [6.646, 0.862, 21.644], [2.062, 6.187, 20.368], [6.537, 4.883, 18.852], [6.876, 2.676, 23.539], [9.507, 5.97, 23.069], [4.032, 0.864, 21.695], [4.234, 5.952, 23.58], [5.7, 6.077, 17.401], [2.908, 1.06, 23.342], [1.766, 0.496, 17.613], [0.432, 9.436, 17.685], [3.24, 1.783, 13.324], [5.733, 8.628, 13.386], [9.517, 2.516, 13.271], [3.849, 6.003, 16.237], [7.959, 7.987, 14.541], [4.588, 3.055, 12.698], [7.84, 2.08, 16.241], [0.82, 2.771, 16.135], [0.373, 3.519, 14.382], [7.465, 3.936, 15.461], [9.205, 6.841, 15.694], [6.672, 10.224, 15.335], [9.54, 7.847, 17.479], [2.129, 6.502, 13.419], [7.131, 0.045, 17.946], [4.351, 7.458, 18.433], [5.644, 7.776, 15.899], [3.13, 2.58, 17.849], [1.45, 4.351, 18.115], [1.215, 9.563, 14.083], [7.585, 5.826, 16.411], [0.178, 9.582, 15.701], [9.114, 7.901, 12.459]]}, "structure_after_r2SCAN": {"cell_angstrom": [10.5, 10.5, 29.0], "elements": "O O O Si O O O Si Si Si O O O O Si O O O O O O O O O O Si Si O O O Si Si O Si O O Si O O O Si Si Si O Si O O Si O O O O O O O O Si O Si O O Si Si O Si O Si Si O Si O O O Hf O O Hf O O Hf O O O Hf O O Hf Hf Hf O O Hf Hf O O O Hf Hf O O O O O O O Hf O Hf Hf Hf O O O O O O O Hf O O Hf O O Hf O Hf O O O Hf Hf O Hf O O O O O O O O Hf Hf O Sn Zr O O O O O O O Zr Sn Sn O O Zr O O O O O Zr O O Sn", "tags": "100111011010110110000010100110101110001000001010011100100010110000110111221221111112122221112211212222122111121212221111221121111111212112222121111111111111111111111111", "positions_angstrom": [[8.946, 6.008, 11.662], [8.244, 7.063, 5.051], [1.873, 1.411, 6.87], [6.392, 3.202, 12.218], [10.866, 7.152, 13.721], [2.387, 6.194, 10.023], [1.326, 9.439, 7.139], [7.536, 5.773, 10.901], [9.586, 2.57, 9.449], [7.905, 9.722, 8.347], [6.254, 1.678, 11.476], [9.821, 8.393, 6.329], [6.886, 4.321, 11.173], [2.243, 5.055, 14.705], [4.308, 3.884, 6.26], [0.417, -0.06, 12.503], [4.032, 4.173, 10.488], [9.495, 9.501, 8.676], [7.973, 9.884, 5.136], [5.726, 4.216, 5.536], [7.394, 2.097, 5.404], [3.8, 10.243, 7.365], [8.555, 0.494, 11.8], [7.485, 3.846, 7.453], [7.528, 5.934, 9.272], [7.238, 3.66, 5.84], [0.405, 1.994, 6.62], [10.441, 1.99, 10.698], [9.867, 4.69, 14.716], [1.698, 5.361, 7.606], [5.341, 7.67, 12.069], [2.68, 9.256, 7.987], [2.006, 3.638, 9.458], [3.112, 9.249, 11.057], [8.089, 1.99, 9.686], [7.784, 0.582, 7.466], [1.443, 4.853, 6.076], [3.001, 4.612, 5.565], [7.435, 3.176, 13.432], [8.394, 4.509, 5.061], [8.338, 4.94, 8.311], [3.43, 1.327, 7.26], [1.965, 6.646, 8.545], [0.536, 7.417, 8.602], [6.974, 8.646, 14.523], [4.382, 4.26, 7.863], [9.385, 4.177, 9.312], [0.031, 8.687, 7.732], [7.431, 8.528, 7.308], [2.492, 9.566, 9.588], [4.57, 8.535, 10.936], [4.564, 9.52, 19.271], [0.649, 3.451, 5.983], [0.347, 5.81, 5.272], [7.128, 10.064, 9.751], [4.195, 2.248, 6.172], [9.213, 5.822, 5.588], [9.158, 5.789, 7.214], [7.455, 0.752, 16.181], [9.852, 1.128, 5.74], [4.328, 6.56, 12.653], [10.013, 1.205, 12.089], [8.248, 0.815, 5.912], [3.086, 7.684, 7.927], [8.273, 8.459, 5.893], [10.147, 2.132, 8.015], [2.444, 4.688, 10.65], [3.632, 3.454, 9.076], [3.798, 1.894, 8.732], [7.461, 0.894, 10.678], [2.124, 8.302, 11.991], [6.615, 6.994, 11.402], [10.371, 0.729, 21.279], [6.447, 9.566, 21.98], [9.942, 5.512, 18.724], [5.173, 2.423, 23.178], [6.646, 5.886, 21.667], [7.121, 9.306, 19.957], [10.701, 7.414, 20.839], [3.114, 4.023, 19.285], [1.745, 4.829, 12.08], [4.627, 4.734, 17.98], [4.0, 2.589, 15.113], [4.066, 7.449, 22.924], [4.904, 9.637, 16.609], [2.279, 4.099, 21.485], [6.54, 2.353, 21.637], [9.0, 0.686, 22.816], [1.609, 6.095, 21.467], [7.294, 2.189, 19.392], [9.672, 9.277, 19.75], [8.775, 0.515, 19.23], [3.826, 4.102, 22.787], [4.627, 9.404, 23.373], [10.127, 3.614, 21.008], [8.314, 6.496, 20.619], [1.208, 2.297, 21.744], [3.991, 0.895, 16.351], [7.246, 7.834, 22.469], [8.095, 5.674, 23.165], [5.033, 4.006, 21.142], [7.561, 4.072, 21.26], [4.672, 2.771, 19.754], [9.96, 9.207, 22.778], [2.372, 8.044, 22.015], [1.034, 2.118, 17.739], [3.3, 0.07, 11.96], [6.209, 9.015, 18.273], [8.854, 4.082, 19.423], [9.222, 7.308, 22.339], [7.526, 7.388, 18.071], [10.369, 2.356, 23.297], [6.054, 1.424, 16.695], [2.696, 2.432, 23.35], [2.797, 5.857, 23.228], [2.35, 0.44, 21.809], [2.602, 7.995, 17.315], [9.277, 7.384, 19.005], [2.884, 8.032, 14.495], [2.145, 2.329, 12.88], [11.458, 9.536, 21.216], [5.1, 7.476, 21.266], [1.734, 9.109, 19.385], [5.953, 3.015, 18.076], [7.384, 10.243, 23.555], [4.128, 7.86, 16.0], [10.386, 0.36, 17.913], [1.782, 2.418, 19.639], [6.358, 3.957, 16.237], [3.428, 8.001, 19.252], [3.45, 4.217, 16.171], [9.664, 2.529, 18.518], [9.133, 4.0, 22.663], [3.399, 0.205, 14.541], [7.664, 0.625, 21.251], [2.815, 6.049, 19.845], [7.098, 4.71, 18.599], [7.894, 2.438, 23.146], [10.525, 5.732, 22.675], [5.05, 0.627, 21.302], [5.252, 5.714, 23.186], [6.298, 5.934, 17.09], [3.926, 0.822, 22.948], [2.294, 0.482, 17.3], [1.047, 9.348, 17.287], [3.882, 1.716, 13.122], [5.95, 8.664, 13.248], [9.977, 2.298, 13.261], [4.538, 5.909, 15.777], [8.416, 7.937, 14.134], [4.916, 3.378, 12.786], [8.476, 1.961, 15.902], [1.287, 2.608, 15.773], [0.935, 3.43, 14.034], [8.069, 3.788, 15.149], [9.674, 6.713, 15.322], [7.25, 10.2, 14.957], [10.177, 7.722, 17.048], [2.44, 6.481, 13.231], [7.785, -0.145, 17.536], [4.978, 7.333, 18.006], [6.296, 7.764, 15.692], [3.913, 2.469, 17.697], [1.995, 4.184, 17.645], [1.816, 9.704, 13.723], [8.052, 5.723, 15.963], [0.769, 9.628, 15.337], [9.564, 7.883, 12.189]]}, "run_times": ["melt and quench of 2 cells with the learned potential PET-MAD, 64 runs (168 atoms): 2,034 to 7,077 s each on 4 vCPUs (AMD EPYC, Intel Xeon).", "r²SCAN relaxation, 127 runs (168 atoms): 129 to 1,223 s each on 16 vCPUs (AMD EPYC, Intel Xeon).", "HSE06 single point, 4 runs (168 atoms): 592 to 696 s each on 16 vCPUs (AMD EPYC, Intel Xeon)."]}